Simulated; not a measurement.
{"formula": "YPtSi2", "space_group": "Immm", "property": "optical response and colour of a metal", "method": {"name": "r²SCAN", "program": "dft", "known_error": "In our tests on 21 metals, its reflectance near 633 nm missed the measured one by 4 percentage points in the median, but by 19 to 28 in copper, TiN and AuAl₂, and in an earlier test by 38 in VN."}, "notes": ["The spectrum is that of independent particles, without local fields or spin–orbit coupling. The free electrons' damping isn't calculated, but taken as 0.1 eV. The transitions between bands are smeared by 0.1 eV, and their lifetimes, which would smooth peaks and dips, are left out.", "A reflectance is a flat surface's at normal incidence, and the colour is that of its mirror reflection in daylight. They and ε are means over polarisations. The film is free-standing and has that mean ε, and the sunlight is AM1.5G. The sphere is far smaller than the wavelength, and a value for a range is a mean over photon energy.", "The lowest plasmon is taken as the first energy at which ε₁ rises through zero with an ε₂ under 2, or under 5 if that zero is sharp. The strongest peak of energy loss can lie far higher. Over 8 eV ε₁ often grazes zero, so the plasmon can be many eV wide, and another zero could have counted. Its energy hasn't been tested against measurement."], "values": {"unscreened_plasma_energy_of_free_electrons_eV": 3.27, "least_unscreened_plasma_energy_over_polarisations_eV": 2.46, "polarisation_of_plasmon_and_onset": "along a", "lowest_plasmon_eV": 17.47, "interband_onset_eV": null, "reflectance_percent": {"450 nm": 46, "550 nm": 46, "633 nm": 45, "650 nm": 45}, "permittivity_at_633_nm": {"ε1": 7.7, "ε2": 16}, "interband_ε2": {"0.5 eV": 33, "0.75 eV": 24, "1 eV": 23, "1.25 eV": 15, "1.5 eV": 16, "2 eV": 16, "3 eV": 13, "5 eV": 10}, "colour_CIELAB": {"L*": 73, "a*": -2, "b*": 0, "C*": 2}, "sunlight_absorbed_by_an_opaque_piece_percent": 51, "daylight_through_a_10_nm_film_percent": 26, "width_of_hyperbolic_range_eV": 0.0, "absorption_of_a_small_sphere_in_water_um2_per_um3": {"400 to 700 nm": 12, "700 to 1350 nm": 6.3}, "mean_interband_ε2_from_800_to_2500_nm": 21}, "structure": {"cell": {"a": 4.235, "b": 8.465, "c": 16.048}, "sites": [["Y", "4g", 0, 0.2413, 0], ["Y", "4i", 0, 0, 0.2007], ["Pt", "8l", 0, 0.2456, 0.3514], ["Si", "4i", 0, 0, 0.4283], ["Si", "4j", 0.5, 0, 0.0724], ["Si", "8l", 0, 0.3507, 0.2016]], "relaxed_in": "r²SCAN", "starting_structure": "a guess, made by putting other elements into another crystal's structure, and relaxing or resizing it with learned potentials"}, "ground_state": {"method": "r²SCAN", "program": "dft", "energy_above_hull_meV_per_atom": 2, "magnetic_order": "none"}, "notes_on_the_results": {"notes": ["The free electrons' plasma energy is 3.27 eV (4.1 along a, 2.5 along b and 3.1 along c). The plasmon is given for light polarised along a, where the crystal conducts best. That polarisation's ε₁ first rises through zero at 1.25 eV, but with an ε₂ of 11 that is too damped to count as a plasmon. The lowest zero that is sharp, or has little loss, is the plasmon at 17.47 eV.", "For light polarised along a, the ε₂ of the transitions between bands is already over 1 at 0.3 eV, the lowest energy that is looked at, so no onset is given. A clear window, in which it stays under 1 just above the plasmon, is looked for only where the plasmon lies under 5 eV.", "At 633 nm, depending on the polarisation, it reflects 41% along a, 47% along b and 47% along c, a contrast of 6 points.", "Between 0.5 and 5 eV, a small sphere of it in water absorbs with its most prominent peak at 1.28 eV, where its cross-section for each volume is 7.4 μm² per μm³ and ε is 0.64 + 10i for the polarisation that absorbs most. By 5 eV that cross-section has risen further, to 48. The sphere's plasmon needs ε₁ near −3.5 and a small ε₂.", "From 2.74 eV to 3.57 eV, ε₁ is negative for one polarisation and positive for another, and that is the widest of several such stretches. But to count as hyperbolic it has to be larger in size than ε₂ in both, and no such range is 0.05 eV wide. Within that stretch it comes nearest at 2.96 eV, where ε is 7.9 + 13i along a, 5.7 + 12i along b and −1.9 + 16i along c."]}, "run_times": {"this_property": ["r²SCAN single point with independent-particle optics (16 atoms, 225 k-points, 200 bands, k·p interpolation between the k-points): 52 s on 16 vCPUs (AMD EPYC)."]}}